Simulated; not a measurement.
{"film": "amorphous In–Ga–Zn oxide (In:Ga:Zn = 1:2:1)", "defect": "one H in an oxygen vacancy", "method": "Plane-wave PAW DFT in VASP 6.6.1, with the potentials In_d, Ga_d_GW, Zn, O and H, at 450 eV, in a periodic amorphous cell of about 72 metal atoms, made self-consistent at the one k-point (¼, ¼, ¼). Each run begins with a rough one in PBEsol, which in a charged cell gives a BRMIX warning, as it starts from neutral atoms. Every run is a single point at a structure that r²SCAN relaxed in our DFT code, in a cell that a learned potential had quenched. A defect's structure is a minimum from a search about one site. It needn't be the lowest there, nor its charge the stable one. The cell has one defect for about 100 O, and a uniform background cancels any charge. Its O are matched to the perfect film's by the least movement, which also names any vacant site, and a distance from the defect is from the nearest of that site and its H. r²SCAN and LAK are meta-GGAs, and HSE06 is a screened hybrid. A shift is a core electron's binding energy, as XPS sees it, less its element's mean in the perfect cell. An initial-state shift has no hole, and is that of the depth of r²SCAN's 1s level, for the metals too. A shift with the hole comes from the cost in total energy of taking an electron from one atom's O 1s, In 3d, Ga 2p or Zn 2p shell and out of the cell, while the valence electrons relax, without spin, and the atoms and the other core electrons are held. That cost less the 1s level's depth is set against its mean over eight O, or two atoms of that metal, drawn at random from the perfect cell, and the difference is added to the initial-state shift. A defect's cell is aligned with the perfect one on the levels of the half of the atoms that lie furthest from the defect. The atoms described are any hydroxyl's O, the nearest metal to any H on metal and, where electrons are trapped, the nearby metal or pair of metals whose spheres gain most s electrons in r²SCAN. Beside an H, those must also match the metals that hold the electrons in our DFT code. If that leaves no O or no metal, the most changed one is added, which is that within 4 Å whose 1s level the defect moves most, up or down. In, Ga and Zn count as bonded to O within 2.65, 2.35 and 2.5 Å, and to H within 2.45, 2.2 and 2.25, and H to O within 1.3.", "film's_making": "The film is modelled by 8 cubic, periodic and stoichiometric cells of 171 atoms, with no surface and no hydrogen of their own. A learned potential cooled each from a melt, at 10 K/ps from 1,900 to 700 K, at no pressure. r²SCAN relaxed the cells to zero pressure, though a cube keeps a shear stress of about 1 GPa, and aged them: it put a vacancy (neutral, and +2) or a proton at each O, or a hydride beside each metal atom, relaxed, undid that and relaxed again, and kept any form that was over 0.04 eV lower with no O–O or metal–metal bond. A wider search can still find lower ones. A sputtered or ALD film isn't made so, and its structure may differ.", "known_errors": "An initial-state shift can have the wrong sign beside a defect: in our first 450 or so defects, r²SCAN's hole added 0.4 to 1.0 eV at a hydroxyl, and took 0.3 to 1.0 eV from a metal with trapped electrons, 0.2 ± 0.1 from a hydride's metal and 0.1 ± 0.2 from an O beside a vacancy. Beside a charged defect that was alone, with no free carriers, the shifts would be roughly 0.2 eV higher for each positive charge and lower for each negative one, which can be 100% of them, and that isn't added. The few drawn atoms leave the zero of the shifts with a hole unsure by about 0.04 eV, or 8% of a shift of 0.5 eV. In five defects' cells, a cutoff of 600 eV or four k-points moved r²SCAN's shifts by at most 0.01 eV, or 2% of their mean size. Between gases, such shifts were within about 5% of those of PySCF with all electrons, though each metal had only two or three gases. No larger cell was tried, and no second code has repeated a film.", "lab_check": "Against hydroxyls' measured O 1s shifts in eight crystalline hydroxides and oxyhydroxides, r²SCAN's were 14% (0.16 eV) off on average, mostly too small, which passes our bar of 25%. LAK's and HSE06's were 12% off. In amorphous InGaZnO₄, ZnGa₂O₄ and ZnAl₂O₄, seven separations of O 1s from a metal's line, less the same in that metal's own oxide, were 92% (0.23 eV) off in r²SCAN, which misses that bar, though the sources themselves scatter by 0.1 to 0.3 eV. The shifts of metal–metal bonds in GaSe and InSe had the right sign and were 33% too small, but are too few for a test. No shift at a vacancy or a hydride was checked.", "series": "XPS shifts: single H atoms in oxygen vacancies in amorphous In–Ga–Zn oxide (In:Ga:Zn = 1:2:1)", "cell": {"name": "cell 5, site 163", "atoms_with_no_defect": "In18 Ga36 Zn18 O99", "side_Å": 13.03, "film's_density_g/cm³": 5.66}, "charge": "−1", "hydrogen_is": "H on metal", "metals_about_the_vacant_site_in_the_perfect_film": "InGaZn", "atoms_within_4_Å_of_the_defect_or_described_below,_by_their_numbers_in_this_cell,_xyz_in_Å": "the vacant site: 0.38 -0.27 -0.58; H 170: 0.00 0.00 0.00; Ga 42: -1.21 -1.04 -0.18; Zn 59: 0.54 1.84 -0.41; O 113: -1.57 -0.69 -2.05; O 156: 2.21 1.37 -1.18; In 12: 2.35 -1.07 -2.00; O 140: -0.21 2.41 1.25; O 122: -2.41 -0.53 1.19; O 114: -1.08 -2.84 0.08; Zn 61: 2.61 -2.09 0.37; Ga 25: -0.52 -0.37 -3.62; O 111: 0.96 -1.44 -3.61; Ga 46: 0.17 1.84 2.96; O 155: 1.74 0.92 2.90; Zn 62: 1.07 -0.84 3.28; O 86: -0.36 3.20 -1.62; O 141: -0.05 1.46 -3.75; O 100: 3.82 -0.50 0.64; Ga 26: 3.78 1.16 -0.14; O 105: -0.49 -2.09 3.12; Zn 57: -0.30 -3.40 1.77; Ga 49: -3.80 0.60 0.85; O 169: 2.53 -1.90 2.42", "about_this_form": ["A wider search in r²SCAN has since found a lower form at this site and charge.", "In r²SCAN this form's highest filled level lies over the conduction edge or within 0.3 eV of it, so in a larger cell the band may take its electrons.", "The perfect film here is a lower form of the cell, to which the search for this defect led, though the drawn atoms are the first form's.", "Its H is bonded as at charge +1, and metals nearby trap the two further electrons. Except in Ga-rich films with no In, such forms nearly always lie over their site's form at +1 in HSE06, even with the Fermi level at the conduction edge."], "atoms": [{"line": "O 1s of atom 100", "is": "the most changed O within 4 Å", "neighbours_(and_how_many_O_each_metal_has)": "Ga at 1.83 Å (4 O), Ga at 1.90 Å (5 O), Zn at 2.02 Å (3 O)", "from_the_defect_Å": 3.66, "in_the_perfect_film": "Ga at 1.88 Å (4 O), Ga at 2.00 Å (5 O), Zn at 2.05 Å (4 O), Zn at 2.44 Å (5 O)", "moved_from_there_Å": 0.25, "initial-state_shift_in_r²SCAN_eV": -0.78, "of_which_the_change_from_the_perfect_film_eV": -0.76, "shift_with_the_hole_eV": {"r²SCAN": -0.95, "LAK": -0.99, "HSE06": -1.02}}, {"line": "Ga 2p of atom 42", "is": "the nearest metal to an H on metal", "neighbours": "O at 1.82, 1.89 and 1.94 Å; H at 1.60 Å; nearest metal Zn at 3.19 Å", "from_the_defect_Å": 1.6, "in_the_perfect_film": "O at 1.82, 1.83, 1.90 and 1.94 Å; nearest metal Ga at 3.23 Å", "moved_from_there_Å": 0.23, "initial-state_shift_in_r²SCAN_eV": 0.49, "of_which_the_change_from_the_perfect_film_eV": 0.32, "shift_with_the_hole_eV": {"r²SCAN": 0.27, "LAK": 0.27, "HSE06": 0.27}}, {"line": "In 3d of atom 12", "is": "a metal with a share of the trapped electrons", "neighbours": "O at 2.13, 2.16, 2.16 and 2.58 Å; nearest metal Zn at 2.59 Å", "from_the_defect_Å": 2.55, "in_the_perfect_film": "O at 2.10, 2.11, 2.12, 2.15 and 2.18 Å; nearest metal Zn at 3.11 Å", "moved_from_there_Å": 0.63, "s_electrons_gained_in_r²SCAN": 0.18, "initial-state_shift_in_r²SCAN_eV": -0.2, "of_which_the_change_from_the_perfect_film_eV": -0.41, "shift_with_the_hole_eV": {"r²SCAN": -0.81, "LAK": -0.82, "HSE06": -0.86}}, {"line": "Zn 2p of atom 61", "is": "a metal with a share of the trapped electrons", "neighbours": "O at 2.02, 2.06 and 2.14 Å; nearest metal In at 2.59 Å", "from_the_defect_Å": 3.03, "in_the_perfect_film": "O at 1.94, 1.99, 2.04, 2.12 and 2.44 Å; nearest metal Zn at 2.66 Å", "moved_from_there_Å": 0.57, "s_electrons_gained_in_r²SCAN": 0.06, "initial-state_shift_in_r²SCAN_eV": 0.45, "of_which_the_change_from_the_perfect_film_eV": -0.27, "shift_with_the_hole_eV": {"r²SCAN": -0.32, "LAK": -0.38, "HSE06": -0.39}}], "other_atoms_within_4_Å": {"columns": "the atom (and its neighbours), its distance from the defect in Å, its initial-state shift in r²SCAN, and the change in that from the perfect film, in eV", "rows": ["Zn 59 (3 O and 1 H, was 4 O) 1.96 0.70 0.64", "O 113 (Ga3) 2.48 0.71 0.01", "O 156 (InGaZn2) 2.54 0.02 -0.15", "O 140 (InGaZn) 2.73 0.06 0.10", "O 122 (InGa2) 2.74 0.12 -0.10", "O 114 (Ga2Zn) 3.02 -0.10 0.01", "Ga 25 (4 O) 3.17 0.39 -0.03", "O 111 (InGa2) 3.30 0.20 -0.26", "Ga 46 (4 O) 3.49 -0.18 -0.01", "O 155 (GaZn2) 3.50 -0.54 -0.05", "Zn 62 (4 O) 3.55 -0.24 -0.07", "O 86 (Ga2Zn) 3.60 0.16 0.01", "O 141 (Ga3) 3.64 0.42 -0.06", "Ga 26 (4 O) 3.71 -0.31 -0.30", "O 105 (In2Zn2) 3.79 -0.18 -0.06", "Zn 57 (4 O) 3.85 -0.08 -0.14", "Ga 49 (4 O) 3.94 -0.08 -0.06", "O 169 (Ga2Zn2) 3.98 0.17 -0.40"]}, "initial-state_shifts_in_r²SCAN_of_the_cell's_98_O": {"mean_change_from_the_perfect_film_of_the_12_within_4_Å_eV": -0.14, "greatest_eV": {"here": 0.93, "at_the_same_sites_in_the_perfect_film": 1.12}, "number_over_+0.8_eV": {"here": 1, "at_the_same_sites_in_the_perfect_film": 2}}, "rough_addition_to_the_shifts_beside_the_defect_if_it_were_alone,_with_no_background_or_free_carriers,_as_a_point_charge_in_the_film's_calculated_static_permittivity_eV": -0.22, "mean_seconds_for_one_hole_on_16_vCPUs,_with_the_last_two_starting_from_r²SCAN's_orbitals": {"the start in PBEsol": 204, "r²SCAN": 364, "LAK": 457, "HSE06": 2483}, "run_times": ["r²SCAN ground state, with core levels and field gradients, in VASP, 2 runs (171 atoms): 465 to 566 s each on 16 vCPUs (AMD EPYC).", "single points with a core hole in r²SCAN, then LAK, then HSE06, in VASP, 4 runs (171 atoms): 3,208 to 3,748 s each on 16 vCPUs (AMD EPYC, Intel Xeon).", "LAK ground state, with core levels and field gradients, in VASP (171 atoms): 1,132 s on 16 vCPUs (AMD EPYC).", "HSE06 ground state, with core levels and field gradients, in VASP (171 atoms): 4,057 s on 16 vCPUs (AMD EPYC)."]}